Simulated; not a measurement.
{"formula": "ScZrIrCu", "space_group": "F-43m", "property": "orbital make-up of the electronic states", "method": {"name": "r²SCAN, with Löwdin's projections of the states", "program": "our DFT code", "known_error": "In our tests on 61 crystals, our DFT code and VASP agreed within 0.05 eV on a centre and 1 point on a share nine times in ten, but another choice of orbitals often changes a share by 10 to 60% of itself, and typically moves a centre by 0.1 eV, or by 0.3 for an early metal's d and 0.7 for a metal's p."}, "notes": ["Our DFT code projects the states on free atoms' orbitals, made orthogonal by Löwdin's method, and our own script averages over energy, so counts and shares are approximate.", "A shell's centre is the mean energy of the middle 80% of its filled states, over all its element's atoms, and its marks are the means around their 10% and 90% points. Its count includes its share of the bonds, so a formally empty shell has one too.", "Energies are from the Fermi level, and states are counted down to −12 eV, or −17 for Sc 3d and Zr 4d. A shell may have gaps between its marks, so its centre is a mean and needn't be a level. Weight in a distant band can pull a mark far out, and the centre too.", "Densities of states are of both spins, and are converged to about 5%, except beside narrow peaks and in dips. Those at the Fermi level are averaged over about 0.1 eV, so beside a steep edge they take in its tail.", "The rest of the states lies in shells that aren't named, such as most elements' outer s, or in no orbital, as between the atoms. Most metals' empty p shells aren't projected on, so their neighbours' counts and shares take in part of that weight.", "The d shell of Sc is wide enough to take in part of the neighbours' states, so its weight in the filled states and at the Fermi level can be too high.", "These states are calculated without spin–orbit coupling, which would split Ir 5d."], "structure": {"cell": {"a": 6.505}, "sites": [["Sc", "4a", 0, 0, 0], ["Zr", "4b", 0.5, 0.5, 0.5], ["Ir", "4c", 0.25, 0.25, 0.25], ["Cu", "4d", 0.75, 0.75, 0.75]], "relaxed_in": "r²SCAN", "starting_structure": "a calculated one from the Alexandria database"}, "values": {"filled_shells": {"Sc 3d": {"electrons_per_atom": 1.9, "centre_eV": -2.62, "lower_mark_eV": -4.7, "upper_mark_eV": -0.4}, "Zr 4d": {"electrons_per_atom": 3.1, "centre_eV": -2.73, "lower_mark_eV": -4.8, "upper_mark_eV": -0.3}, "Ir 5d": {"electrons_per_atom": 8.0, "centre_eV": -3.27, "lower_mark_eV": -4.4, "upper_mark_eV": -2.0}, "Cu 3d": {"electrons_per_atom": 9.7, "centre_eV": -3.37, "lower_mark_eV": -4.1, "upper_mark_eV": -2.5}}, "states_at_the_fermi_level_per_eV_per_atom": 0.72, "mean_states_per_eV_per_atom_in_ranges_from_the_fermi_level": {"−1.5 to 0 eV": 0.49, "−0.3 to 0 eV": 0.68, "0 to 0.3 eV": 0.7, "0 to 1.5 eV": 0.89}, "shares_at_the_fermi_level_percent": {"Zr 4d": 39, "Sc 3d": 18, "Ir 5d": 15, "Cu 3d": 6, "the rest": 23}, "states_at_the_fermi_level_per_eV_per_atom_of_its_element": {"Sc 3d": 0.52, "Zr 4d": 1.11, "Ir 5d": 0.43, "Cu 3d": 0.16}}, "ground_state": {"method": "r²SCAN", "program": "our DFT code", "energy_above_hull_meV_per_atom": 31, "magnetic_order": "none"}, "notes_on_the_results": {"notes": ["Within 1.5 eV of the Fermi level the density of states, per eV and atom and averaged over about 0.1 eV, is highest (1.60) at the upper end of that range. Within 1.5 eV of the Fermi level it is lowest (0.13) at −1.45 eV."]}, "run_times": {"this_property": ["Our DFT code, r²SCAN single point with density of states (4 atoms, 10×10×10 k-mesh, 18×18×18 k-mesh for the density of states): 22 s on 4 vCPUs (AMD EPYC)."]}}